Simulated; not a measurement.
{"formula": "Ca4Mg3Cu2", "space_group": "C2/m", "property": "optical response and colour of a metal", "method": {"name": "r²SCAN", "program": "dft", "known_error": "In our tests on 21 metals, its reflectance near 633 nm missed the measured one by 4 percentage points in the median, but by 19 to 28 in copper, TiN and AuAl₂, and in an earlier test by 38 in VN."}, "notes": ["The spectrum is that of independent particles, without local fields or spin–orbit coupling. The free electrons' damping isn't calculated, but taken as 0.1 eV. The transitions between bands are smeared by 0.1 eV, and their lifetimes, which would smooth peaks and dips, are left out.", "A reflectance is a flat surface's at normal incidence, and the colour is that of its mirror reflection in daylight. They and ε are means over polarisations. The film is free-standing and has that mean ε, and the sunlight is AM1.5G. The sphere is far smaller than the wavelength, and a value for a range is a mean over photon energy.", "r²SCAN puts the filled d bands of Cu too high, so any transitions from them begin too low, in a true metal by some tenths of an eV.", "The lowest plasmon is taken as the first energy at which ε₁ rises through zero with an ε₂ under 2, or under 5 if that zero is sharp. The strongest peak of energy loss can lie far higher. Over 8 eV ε₁ often grazes zero, so the plasmon can be many eV wide, and another zero could have counted. Its energy hasn't been tested against measurement."], "structure": {"cell": {"a": 15.215, "b": 4.066, "c": 8.484, "beta": 105.48}, "sites": [["Ca", "4i", 0.3018, 0, 0.8132], ["Ca", "4i", 0.4256, 0, 0.2675], ["Mg", "2a", 0, 0, 0], ["Mg", "4i", 0.1027, 0, 0.4301], ["Cu", "4i", 0.2824, 0, 0.4566]], "relaxed_in": "r²SCAN", "starting_structure": "a calculated one from the Alexandria database"}, "values": {"unscreened_plasma_energy_of_free_electrons_eV": 4.01, "least_unscreened_plasma_energy_over_polarisations_eV": 3.35, "polarisation_of_plasmon_and_onset": "in the direction in which the crystal conducts best", "lowest_plasmon_eV": 9.7, "interband_onset_eV": null, "reflectance_percent": {"450 nm": 61, "550 nm": 69, "633 nm": 74, "650 nm": 75}, "permittivity_at_633_nm": {"ε1": -10, "ε2": 6.6}, "interband_ε2": {"0.5 eV": 110, "0.75 eV": 47, "1 eV": 21, "1.25 eV": 15, "1.5 eV": 10, "2 eV": 6.2, "3 eV": 3.7, "5 eV": 3.1}, "plasmonic_quality_−ε1/ε2_at_633_nm": 1.6, "colour_CIELAB": {"L*": 87, "a*": 1, "b*": 6, "C*": 6}, "sunlight_absorbed_by_an_opaque_piece_percent": 24, "daylight_through_a_10_nm_film_percent": 50, "width_of_hyperbolic_range_eV": 0.0, "absorption_of_a_small_sphere_in_water_um2_per_um3": {"400 to 700 nm": 43, "700 to 1350 nm": 4.0}, "mean_interband_ε2_from_800_to_2500_nm": 33}, "ground_state": {"method": "r²SCAN", "program": "dft", "energy_above_hull_meV_per_atom": 42, "magnetic_order": "none"}, "notes_on_the_results": {"notes": ["The free electrons' plasma energy is 4.01 eV (4.4 along b, 4.2 at 34° from a and 3.4 at 19° from c). The plasmon is given for light polarised in the direction in which the crystal conducts best. With the transitions between bands, the lowest plasmon lies at 9.70 eV, where that polarisation's ε₁ rises through zero and ε₂, with the free electrons' part, is 0.37.", "For light polarised in the direction in which the crystal conducts best, the ε₂ of the transitions between bands is already over 1 at 0.3 eV, the lowest energy that is looked at, so no onset is given. A clear window, in which it stays under 1 just above the plasmon, is looked for only where the plasmon lies under 5 eV.", "At 633 nm, depending on the polarisation, the reflectance runs from 72 to 76%, a contrast of 4 points.", "The absorption of a small sphere of it in water has no strong, clear peak between 0.5 and 5 eV, but rises to 104 μm² per μm³ by 5 eV. The sphere's plasmon needs ε₁ near −3.5 and a small ε₂."]}, "run_times": {"this_property": ["r²SCAN single point with independent-particle optics (9 atoms, 270 k-points, 145 bands, k·p interpolation between the k-points): 29 s on 16 vCPUs (AMD EPYC)."]}}